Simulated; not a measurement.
{"formula": "Ag2InSnS4", "space_group": "Pmn2_1", "property": "relaxed structure and formation energy", "method": {"name": "r²SCAN+rVV10", "program": "dft", "known_error": "On compounds with a large volume per atom in our tests, it missed measured formation enthalpies by 0.06 eV per atom and volumes by 1.7% on average. Its competing phases and elements may have used one too. Put on one zero, their energies agreed within 0.13 meV per atom in nine of ten, but about one magnetic run in fifty ended in another state."}, "notes": ["A learned potential took the relaxation's first steps, and DFT finished it. No distortion of lower symmetry was looked for, except any that an order of spins or orbitals brings, so the crystal may be unstable against one.", "The values with spin–orbit coupling rest on a further run, with no atom moved. All the others leave it out.", "The hull is built from a list of measured and predicted phases of these elements, in the same method. Most of those were relaxed by a learned potential and then loosely by DFT, which in a few left the potential's cell as it was.", "In our tests the cohesive energies of 22 transition metals missed by 0.4 eV per atom on average, and a compound carries its elements' errors in proportion.", "The states at the Fermi level are averaged over about 0.1 eV.", "A label such as S1 counts that element's sites, in the structure's order.", "The formation energy is relative to fcc Ag, fcc In, grey Sn and orthorhombic S₈.", "Our list of phases has no other structure of this formula, so none was compared."], "values": {"formation_energy_eV_per_atom": -0.377, "energy_above_hull_meV_per_atom": 124, "cohesive_energy_eV_per_atom": 3.47, "band_gap_eV": 0.0, "states_at_fermi_level_per_eV_per_atom": 0.19, "unenhanced_sommerfeld_coefficient_mJ_per_K2_per_mol_of_atoms": 0.45, "density_g_per_cm3": 4.87, "volume_Å3_per_atom": 24.62, "magnetic_order": "none", "formation_energy_with_spin_orbit_eV_per_atom": -0.373, "band_gap_with_spin_orbit_eV": 0.0, "states_at_fermi_level_with_spin_orbit_per_eV_per_atom": 0.19, "dimensions_of_bonding": 3, "is_polar": true, "nearest_neighbours_Å": {"In–S": 2.47, "Sn–S": 2.51, "Ag–S": 2.54}, "neighbours": {"Ag": "4 S (2 at 2.54, 1 at 2.55 and 1 at 2.58 Å) [AgS₄ tetrahedron, angles 102 to 119°]", "In": "4 S (2 at 2.47, 1 at 2.48 and 1 at 2.51 Å) [InS₄ tetrahedron, angles 107 to 114°]", "Sn": "4 S (1 at 2.51, 1 at 2.52 and 2 at 2.56 Å) [SnS₄ tetrahedron, angles 103 to 129°]", "S1": "1 In at 2.48 Å, 1 Sn at 2.52 Å and 2 Ag at 2.54 Å", "S2": "1 In at 2.51 Å, 1 Sn at 2.51 Å and 2 Ag at 2.54 Å", "S3": "1 In at 2.47 Å, 2 Ag at 2.55 and 2.58 Å and 1 Sn at 2.56 Å"}, "shortest_distances_of_other_pairs_Å": {"Ag–In": 3.94, "Ag–Sn": 3.95}, "lowest_mixture_of_other_formulas": [{"formula": "AgInSnS4", "space_group": "Imma", "share_of_atoms": 0.875, "formation_energy_eV_per_atom": -0.573, "structure_is_from": "the Materials Project"}, {"formula": "Ag", "share_of_atoms": 0.125}], "energy_above_that_mixture_meV_per_atom": 124}, "structure": {"cell": {"a": 8.763, "b": 6.887, "c": 6.528}, "sites": [["Ag", "4b", 0.2525, 0.1882, 0], ["In", "2a", 0, 0.662, 0.0014], ["Sn", "2a", 0, 0.3043, 0.5149], ["S", "2a", 0, 0.3224, 0.1294], ["S", "2a", 0, 0.6552, 0.6175], ["S", "4b", 0.236, 0.8284, 0.1103]], "relaxed_in": "r²SCAN+rVV10", "before_relaxation": {"source": "a calculated one from the Alexandria database", "space_group": "Pmn2_1", "cell": {"a": 8.635, "b": 7.154, "c": 6.721}, "sites": [["Ag", "4b", 0.2491, 0.1809, 0], ["In", "2a", 0, 0.6663, 0.0035], ["Sn", "2a", 0, 0.322, 0.5142], ["S", "2a", 0, 0.3365, 0.13], ["S", "2a", 0, 0.664, 0.6272], ["S", "4b", 0.2379, 0.8344, 0.1183]]}}, "notes_on_the_results": {"notes": ["Through its 4 S, Ag shares corners with 4 Ag (Ag–S–Ag 109 to 121°), 4 In and 4 Sn. Through its 4 S, In shares corners with 8 Ag and 4 Sn. Through its 4 S, Sn shares corners with 8 Ag and 4 In.", "No lower state came from starting with parallel spins. The first, coarse run had moments, which died in the relaxation.", "Its electrons could fill whole bands, but these overlap the next by at least 1.30 eV."]}, "run_times": {"relaxation_and_ground_state": ["The learned potential PET-MAD, first guess at the structure, which DFT may not use (16 atoms): 22 s on 4 vCPUs (AMD EPYC).", "r²SCAN+rVV10 single point, 2 runs (16 atoms): 20 s (24 k-points, spin-polarised) and 23 s (96 k-points, light settings) on 4 vCPUs (AMD EPYC).", "r²SCAN+rVV10 single point, 3 runs (16 atoms): from 17 s (96 k-points, spin-polarised, light settings) to 24 s (240 k-points) on 16 vCPUs (AMD EPYC), summing to 61 s.", "r²SCAN+rVV10 relaxation, 2 runs (16 atoms, 96 k-points, spin-polarised, 6 steps): 30 to 58 s each on 16 vCPUs (AMD EPYC).", "r²SCAN+rVV10 single point with band energies (16 atoms, 120 k-points, bands at 128 k-points): 39 s on 16 vCPUs (AMD EPYC).", "r²SCAN+rVV10 single point with density of states (16 atoms, 54 k-points, 432-point k-mesh for the density of states): 22 s on 16 vCPUs (AMD EPYC).", "r²SCAN+rVV10+SOC single point with density of states (16 atoms, 54 k-points, 432-point k-mesh for the density of states): 97 s on 16 vCPUs (AMD EPYC).", "Together these used 86 vCPU-minutes."]}}